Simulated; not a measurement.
{"formula": "Nd3Se4", "space_group": "I-43d", "property": "plasma frequency and Fermi velocity", "method": {"name": "r²SCAN+rVV10", "program": "Our DFT code and BoltzTraP2 26.3.1", "known_error": "In our tests on 28 metals, its plasma frequencies missed the measured ones by 13% in the median and were mostly too high, most of all in the magnets Fe and FeSn, at 1.7 and 2.6 times the measured."}, "notes": ["BoltzTraP2 interpolated the bands from 35 irreducible k-points. The sums over the Fermi surface are at 300 K, without spin–orbit coupling. The plasma frequency is Drude's, unscreened. All electrons are taken to have one mean free path λ, which isn't calculated. Correlations that make electrons heavier are left out.", "The remaining notes are on the crystal's structure and ground state.", "Nd is calculated as trivalent, with its 4f electrons held in the core, so their moment and levels are left out. Its PAW file is pslibrary's, regenerated with an added f projector that was set by agreement with VASP."], "structure": {"cell": {"a": 8.892}, "sites": [["Nd", "12a", 0.375, 0, 0.25], ["Se", "16c", 0.0743, 0.0743, 0.0743]], "relaxed_in": "r²SCAN+rVV10", "starting_structure": "a calculated one from the Materials Project"}, "values": {"plasma_frequency_eV": 2.47, "rms_fermi_velocity_1e5_m_per_s": 2.9, "resistivity_times_mean_free_path_1e-16_ohm_m2": 24.4}, "ground_state": {"method": "r²SCAN+rVV10", "program": "our DFT code", "energy_above_hull_meV_per_atom": 29, "magnetic_order_without_4f_moments": "none"}, "notes_on_the_results": {"notes": ["On their own k-mesh, these sums have 0.70 states per eV and atom at the Fermi level.", "The remaining notes are on the crystal's structure and ground state.", "An estimate puts this formula's other structure higher. It rests on a stored DFT result in VASP's r²SCAN, shifted by a fit to the scale of our DFT code's r²SCAN+rVV10. Only the shift depends on a structure that a learned potential relaxed."]}, "run_times": {"this_property": ["Our DFT code, r²SCAN+rVV10 single point with band energies (14 atoms, 5×5×5 k-mesh, bands at 16 k-points): 33 s on 4 vCPUs (AMD EPYC).", "Our DFT code, r²SCAN+rVV10 single point with band energies, 2 runs (14 atoms, 5×5×5 k-mesh): 15 s (bands at 35 k-points) and 64 s (bands at 320 k-points) on 16 vCPUs (AMD EPYC).", "BoltzTraP2, band interpolation and Boltzmann transport, 2 runs (14 atoms, 5 bands): 3 s (16 irreducible k-points) and 3 s (35 irreducible k-points) on 4 vCPUs (Intel Xeon).", "Together these used 24 vCPU-minutes."]}}